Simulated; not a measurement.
{"formula": "CdTeF6", "space_group": "R-3", "property": "band gap", "method": {"name": "HSE06, without phonons or spin–orbit coupling, but for the values that name the coupling", "program": "dft"}, "notes": ["The change that spin–orbit coupling makes to the gap is from HSE06 made self-consistent with it.", "Coordinates of k are in the reciprocal axes of the conventional cell."], "structure": {"cell": {"a": 5.421, "c": 15.376}, "sites": [["Cd", "3a", 0, 0, 0], ["Te", "3b", 0, 0, 0.5], ["F", "18f", 0.0121, 0.3694, 0.2462]], "relaxed_in": "r²SCAN", "starting_structure": "a calculated one, made by putting other elements into a structure from the Materials Project or the Crystallography Open Database and relaxing it with the learned potential PET-OMat"}, "values": {"band_gap_eV": 4.55, "gap_type": "indirect", "valence_top_at": "zone-boundary point k = (0, 0.5, 1)", "conduction_bottom_at": "zone-boundary point k = (0, 0, 1.5)", "least_direct_gap_eV": 5.02, "least_direct_gap_at": "zone-boundary point k = (0, 0, 1.5)", "band_gap_with_spin_orbit_eV": 4.46, "least_direct_gap_with_spin_orbit_eV": 4.95}, "ground_state": {"method": "r²SCAN", "program": "dft", "energy_above_hull_meV_per_atom": 107, "band_gap_eV": 3.64, "band_gap_with_spin_orbit_eV": 3.56, "magnetic_order": "none"}, "notes_on_the_results": {"on_the_method": {"known_error": "In our tests on ten ionic halides to which it gave 4 to 6 eV, HSE06 was 1.1 to 2.6 eV narrower than the measured band gap."}}, "run_times": {"this_property": ["HSE06 single point with band energies, 2 runs (8 atoms): 7 s (50 k-points, bands at 4 k-points) and 8 s (3×3×3 k-mesh, bands at 3 k-points) on 16 vCPUs.", "HSE06+SOC single point with band energies (8 atoms, 3×3×3 k-mesh, bands at 3 k-points): 51 s on 16 vCPUs (Intel Xeon).", "Together these used 18 vCPU-minutes."]}}